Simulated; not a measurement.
{"formula": "Cs2WOF5", "space_group": "I4mm", "property": "relaxed structure and formation energy", "method": {"name": "r²SCAN+U (U = 3 eV on W)", "program": "dft", "known_error": "On oxides and halides with a U in our tests, it missed measured formation enthalpies by 0.03 eV per atom and volumes by 1% on average. Its competing phases and elements may have used any of our builds. Put on one zero, their energies agreed within 0.13 meV per atom in nine of ten, but about one magnetic run in fifty ended in another state."}, "notes": ["A learned potential took the relaxation's first steps, and DFT finished it. No distortion of lower symmetry was looked for, except any that an order of spins or orbitals brings, so the crystal may be unstable against one.", "The values with spin–orbit coupling rest on a further run, with no atom moved and the spins started along c. All the others leave it out.", "The hull is built from a list of measured and predicted phases of these elements, in the same method. Most of those were relaxed by a learned potential and then loosely by DFT, which in a few left the potential's cell as it was.", "The energies of the metals with a U, and of O₂, F₂ and Cl₂, each have a shift that is fitted to measured formation enthalpies.", "In our tests on fluorides of Cr and Co, the method favoured the metal's higher valence by about 0.2 eV per metal atom, which bears on the energy above the hull.", "A label such as F1 counts that element's sites, in the structure's order.", "The formation energy is relative to bcc Cs, W's fitted energy, O₂'s fitted energy and F₂'s fitted energy.", "Our list of phases has no other structure of this formula, so none was compared.", "The formation energy isn't corrected for spin–orbit coupling.", "The gap in r²SCAN+U may be too narrow, but a U on Mo or W can also open a gap in a crystal that is really a metal.", "The magnetic orders were compared without spin–orbit coupling, which is strong on W, and can change which is lowest.", "r²SCAN+U can choose the wrong magnetic order, or give one to a crystal that really has none.", "A U can give moments to a compound with one d electron that really has none, as it does the metal SrVO₃, and VO₂, whose ions really pair."], "caution": "Some of these results are doubtful; see the notes after them.", "structure": {"cell": {"a": 6.471, "c": 9.209}, "sites": [["Cs", "4b", 0, 0.5, 0], ["W", "2a", 0, 0, 0.2387], ["O", "2a", 0, 0, 0.0508], ["F", "2a", 0, 0, 0.4577], ["F", "8c", 0.2142, 0.2142, 0.2626]], "relaxed_in": "r²SCAN+U (U = 3 eV on W)", "before_relaxation": {"source": "a guess, made by putting other elements into another crystal's structure, and relaxing or resizing it with learned potentials", "space_group": "I4mm", "cell": {"a": 6.461, "c": 9.022}, "sites": [["Cs", "4b", 0, 0.5, 0], ["W", "2a", 0, 0, 0.2396], ["O", "2a", 0, 0, 0.0489], ["F", "2a", 0, 0, 0.4613], ["F", "8c", 0.215, 0.215, 0.2613]]}}, "values": {"formation_energy_eV_per_atom": -2.925, "energy_above_hull_meV_per_atom": 0, "band_gap_eV": 3.08, "gap_is_direct": true, "least_direct_gap_eV": 3.08, "density_g_per_cm3": 4.83, "volume_Å3_per_atom": 21.42, "magnetic_order": "ferromagnetic", "kind_of_order_is_decided_in_this_method": false, "net_moment_μB_per_formula_unit": 1.0, "band_gap_with_spin_orbit_eV": 2.99, "dimensions_of_bonding": 3, "is_polar": true, "nearest_neighbours_Å": {"W–O": 1.73, "W–F": 1.97, "Cs–F": 3.18}, "neighbours": {"Cs": "10 F (4 at 3.18, 2 at 3.26 and 4 at 3.35 Å) and 2 O at 3.27 Å [distorted CsF₁₀O₂ cuboctahedron]", "W": "1 O at 1.73 Å and 5 F (4 at 1.97 and 1 at 2.02 Å) [WOF₅ octahedron, uneven bonds, angles 84 to 96°]", "O": "1 W at 1.73 Å and 4 Cs at 3.27 Å", "F1": "1 W at 2.02 Å and 4 Cs at 3.26 Å", "F2": "1 W at 1.97 Å and 4 Cs (2 at 3.18 and 2 at 3.35 Å)"}, "shortest_distances_of_other_pairs_Å": {"Cs–W": 3.91}, "lowest_mixture_of_other_formulas": [{"formula": "Cs2WF6", "space_group": "P-3m1", "share_of_atoms": 0.5, "formation_energy_eV_per_atom": -2.988, "structure_is_from": "our own calculations"}, {"formula": "Cs2WO2F4", "space_group": "Cm", "share_of_atoms": 0.5, "formation_energy_eV_per_atom": -2.852, "structure_is_from": "our own calculations"}], "energy_above_that_mixture_meV_per_atom": -5}, "notes_on_the_results": {"notes": ["Another state ties with parallel spins, which are shown by convention.", "The lowest orders that were compared lie within 1 meV per magnetic atom of each other, so in this method the crystal would order only below about 10 K, if at all, unless other pairs of spins couple more strongly.", "The relaxed crystal is itself among the listed phases, one built by analogy with a form of Cs₂MoOF₅.", "The magnetic order is undecided, since the lowest states are too close to rank with confidence.", "The gap depends on the order: in r²SCAN+U and on the same k-points, another state, with opposed spins and no net moment, has a gap that is 0.08 eV wider.", "Occupations of the d shells' natural orbitals, out of 1 for each spin, with U = 3 eV on W: W, majority 0.98, 0.36, 0.33 × 2, 0.27 and minority 0.34, 0.29 × 2, 0.27, 0.16.", "The electrons with a U may settle in several states, and this is the lowest that a search found in this cell.", "The band gap is direct, at the zone-boundary point k = (0.5, 0.5, 0). Both edges of the gap belong to the majority spin. The valence bands are as high at the zone-boundary point k = (0.5, 0.5, 0.5), to within 0.01 eV. Here k is in the reciprocal axes of the conventional cell."]}, "run_times": {"relaxation_and_ground_state": ["The learned potential PET-MAD, first guess at the structure, which DFT may not use (9 atoms): 14 s on 4 vCPUs (AMD EPYC).", "r²SCAN+U single point, 12 runs: from 6 s (9 atoms, 3×3×3 k-mesh, light settings) to 32 s (18 atoms, 32 k-points, spin-polarised, light settings) on 4 vCPUs, summing to 3.8 min.", "r²SCAN+U single point (18 atoms, 108 k-points, spin-polarised): 17 s on 16 vCPUs (AMD EPYC).", "r²SCAN+U search for the lowest filling of the orbitals, 2 runs (9 atoms, 16 k-points, spin-polarised, light settings): 11 to 18 s each on 4 vCPUs.", "r²SCAN+U relaxation (9 atoms, 75 k-points, spin-polarised, 6 steps): 38 s on 4 vCPUs (Intel Xeon).", "r²SCAN+U single point with band energies (9 atoms, 6×6×6 k-mesh, bands at 60 k-points, spin-polarised): 13 s on 16 vCPUs (AMD EPYC).", "r²SCAN+U single point with band energies, 3 runs (9 atoms, spin-polarised): from 13 s (3×3×3 k-mesh, bands at 13 k-points) to 30 s (6×6×6 k-mesh, bands at 29 k-points) on 4 vCPUs (AMD EPYC), summing to 69 s.", "r²SCAN+U+SOC single point with band energies (9 atoms, 3×3×3 k-mesh, bands at 13 k-points): 20 s on 4 vCPUs (AMD EPYC).", "Together these used 35 vCPU-minutes."]}}